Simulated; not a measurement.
{"formula": "Y2Pt4GaGe3", "space_group": "P-4m2", "property": "plasma frequency and Fermi velocity", "method": {"name": "r²SCAN", "program": "The DFT code and BoltzTraP2 26.3.1", "known_error": "In our tests on 28 metals, its plasma frequencies missed the measured ones by 13% in the median and were mostly too high, most of all in the magnets Fe and FeSn, at 1.7 and 2.6 times the measured."}, "notes": ["BoltzTraP2 interpolated the bands from 1800 irreducible k-points. The sums over the Fermi surface are at 300 K, without spin–orbit coupling. The plasma frequency is Drude's, unscreened. All electrons are taken to have one mean free path λ, which isn't calculated. Correlations that make electrons heavier are left out."], "structure": {"cell": {"a": 4.238, "c": 10.217}, "sites": [["Y", "2g", 0, 0.5, 0.2506], ["Pt", "1a", 0, 0, 0], ["Pt", "1b", 0.5, 0.5, 0], ["Pt", "2g", 0, 0.5, 0.6312], ["Ga", "1c", 0.5, 0.5, 0.5], ["Ge", "1d", 0, 0, 0.5], ["Ge", "2g", 0, 0.5, 0.8667]], "relaxed_in": "r²SCAN", "starting_structure": "a calculated one from the Alexandria database"}, "values": {"plasma_frequency_eV": 4.65, "rms_fermi_velocity_1e5_m_per_s": 5.61, "resistivity_times_mean_free_path_1e-16_ohm_m2": 13.4, "lowest_plasma_frequency_eV": 3.27, "highest_plasma_frequency_eV": 5.21, "resistivity_times_mean_free_path_along_best_axis_1e-16_ohm_m2": 10.6, "resistivity_times_mean_free_path_along_worst_axis_1e-16_ohm_m2": 27.6}, "ground_state": {"method": "r²SCAN", "program": "dft", "energy_above_hull_meV_per_atom": 4, "magnetic_order": "none"}, "notes_on_the_results": {"notes": ["The plasma frequency is 5.21 eV in the ab plane and 3.27 along c, with a root mean square of 4.65. On their own k-mesh, these sums have 0.48 states per eV and atom at the Fermi level.", "The resistivity times λ is 10.6 × 10⁻¹⁶ Ω m² in the ab plane and 27.6 along c, with a harmonic mean of 13.4."]}, "run_times": {"this_property": ["r²SCAN single point with band energies (10 atoms, 256 k-points, bands at 50 k-points): 27 s on 4 vCPUs (AMD EPYC).", "r²SCAN single point with band energies, 9 runs (10 atoms, 256 k-points): from 9 s (bands at 126 k-points) to 40 s (bands at 900 k-points) on 16 vCPUs (AMD EPYC), summing to 4.1 min.", "BoltzTraP2, band interpolation and Boltzmann transport, 5 runs (10 atoms, 6 bands): from 6 s (276 irreducible k-points) to 35 s (1,800 irreducible k-points) on 4 vCPUs (AMD EPYC), summing to 74 s.", "Together these used 73 vCPU-minutes."]}}